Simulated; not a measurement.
{"formula": "HfNbMo4", "space_group": "Cmmm", "property": "Bader charges", "method": {"name": "r²SCAN, with Bader's analysis of the density", "program": "our DFT code", "known_error": "In our tests on over 100 crystals, our DFT code's and VASP's mean charges of an element differed by 0.01 e in the median, and by about 0.3 e at most, in perchlorates, where our DFT code's match a calculation with all the electrons."}, "notes": ["A Bader charge is not an oxidation state: in a salt it's usually smaller, and in an alloy it also counts how the atoms share the space.", "Our own script averages the atoms' charges, and gives any maximum of the density on a bond between two like atoms of a non-metal or metalloid to those atoms.", "Electrons between the atoms, as in an electride, count as an atom's unless the density has a maximum there.", "The values leave out spin–orbit coupling."], "values": {"mean_charges_e": {"Hf": 1.15, "Nb": 0.51, "Mo": -0.42}, "mean_basin_volumes_Å3": {"Hf": 13.9, "Nb": 15.9, "Mo": 17.7}}, "structure": {"cell": {"a": 4.522, "b": 9.83, "c": 4.529}, "sites": [["Hf", "2a", 0, 0, 0], ["Nb", "2c", 0.5, 0, 0.5], ["Mo", "4i", 0, 0.3242, 0], ["Mo", "4j", 0, 0.1744, 0.5]], "relaxed_in": "r²SCAN", "starting_structure": "a calculated one from the Alexandria database"}, "ground_state": {"method": "r²SCAN", "program": "our DFT code", "energy_above_hull_meV_per_atom": 30, "magnetic_order": "none"}, "run_times": {"this_property": ["Our DFT code, r²SCAN single point with Bader charges (6 atoms, 900 k-points): 33 s on 4 vCPUs (AMD EPYC)."]}}